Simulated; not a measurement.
{"formula": "Nb2Cr3B4", "space_group": "P2_1/c", "property": "electric field gradients and quadrupole couplings", "method": {"name": "r²SCAN", "program": "dft", "known_error": "In our tests on 74 crystals, 83 quadrupole couplings of various elements lay typically 10% from the measured ones, and within 25% four times in five, though small ones can be far off."}, "notes": ["The gradients are for atoms at rest. Vzz is the tensor's principal value of largest size. A coupling is the size of eQVzz/h, for the isotope's tabulated quadrupole moment Q (Stone, IAEA, INDC(NDS)-0833, 2021). A site's number counts its element's sites in the structure's order."], "caution": "Some of these results are doubtful; see the notes after them.", "structure": {"cell": {"a": 5.775, "b": 5.789, "c": 5.633, "beta": 108.1}, "sites": [["Nb", "4e", 0.3051, 0.1716, 0.4237], ["Cr", "2a", 0, 0, 0], ["Cr", "4e", 0.2475, 0.6802, 0.2509], ["B", "4e", 0.0002, 0.6137, 0.884], ["B", "4e", 0.4264, 0.5358, 0.6217]], "relaxed_in": "r²SCAN", "starting_structure": "a guess, made by putting other elements into another crystal's structure, and relaxing or resizing it with learned potentials"}, "values": {"sites": {"Nb": {"Vzz_1e21_V_per_m2": 4.4, "asymmetry": 0.23, "isotope": "93Nb", "quadrupole_coupling_size_MHz": 34.0, "highest_NQR_line_MHz": 5.65}, "Cr1": {"Vzz_1e21_V_per_m2": -1.92, "asymmetry": 0.31, "isotope": "53Cr", "quadrupole_coupling_size_MHz": 6.95, "highest_NQR_line_MHz": 3.53}, "Cr2": {"Vzz_1e21_V_per_m2": -1.43, "asymmetry": 0.79, "isotope": "53Cr", "quadrupole_coupling_size_MHz": 5.19, "highest_NQR_line_MHz": 2.85}, "B1": {"Vzz_1e21_V_per_m2": 0.29, "asymmetry": 0.65, "Vzz_axis": "at 18° to its shortest bond (to B)", "isotope": "11B", "quadrupole_coupling_size_MHz": 0.287, "highest_NQR_line_MHz": 0.153}, "B2": {"Vzz_1e21_V_per_m2": -0.38, "asymmetry": 0.49, "Vzz_axis": "at 80° to its shortest bond (to B)", "isotope": "11B", "quadrupole_coupling_size_MHz": 0.37, "highest_NQR_line_MHz": 0.192}}}, "ground_state": {"method": "r²SCAN", "program": "dft", "energy_above_hull_meV_per_atom": 0, "magnetic_order": "none"}, "notes_on_the_results": {"notes": ["By Löwdin's projections, B1's p orbital along the axis of Vzz holds 0.84 electrons, and the two across it 0.91 each on average; B2's p orbital along the axis of Vzz holds 0.93 electrons, and the two across it 0.86 each on average. These counts move charge from anions to cations, so they compare only between sites with like neighbours, and to about 0.03 electron. In our tests an imbalance of under 0.2 electron followed the gradient poorly.", "At Nb, Cr1 and Cr2, a coarser mesh of k-points may change the gradient by up to a quarter, or by 0.04 × 10²¹ V/m² where it is small."]}, "run_times": {"this_property": ["r²SCAN single point with electric field gradients, 2 runs (18 atoms): 14 s (504 k-points) and 29 s (1,080 k-points) on 16 vCPUs (AMD EPYC).", "r²SCAN single point (18 atoms, 504 k-points): 25 s on 16 vCPUs (AMD EPYC).", "Together these used 18 vCPU-minutes."]}}